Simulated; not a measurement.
{"formula": "AcCm3(PO4)4", "space_group": "Cm", "property": "relaxed structure and formation energy", "method": {"name": "r²SCAN", "program": "dft", "known_error": "On compounds of Pa to Cm in our tests, with or without rVV10, it missed over 50 measured formation enthalpies by 0.07 to 0.08 eV per atom and 147 volumes by 2.2% on average."}, "notes": ["DFT took every step of the relaxation. No distortion of lower symmetry was looked for, except any that an order of spins or orbitals brings, so the crystal may be unstable against one.", "The values with spin–orbit coupling rest on a further run, with no atom moved and the spins started along c. All the others leave it out. With Pa to Cm we haven't tested the coupling's effect on the formation energy against measurement, and it can differ much between functionals and between programs.", "The hull is built from a list of measured and predicted phases of these elements, in the same method. Most of those were relaxed by a learned potential and then loosely by DFT, which in a few left the potential's cell as it was.", "In our tests the cohesive energies of Th to Cm missed by up to 1 eV per atom.", "The density takes Cm's mass number as 247.", "A label such as Cm1 counts that element's sites, in the structure's order.", "Our list of phases has no other structure of this formula, so none was compared.", "Nearly all the compounds of Cm from which the hull is built are copies of like elements' compounds, so a missing competing phase is likelier than usual.", "The gap in r²SCAN is typically 20 to 30% too narrow, by our tests.", "With spin–orbit coupling a gap in r²SCAN is usually too narrow, so it needn't be nearer the real one than the gap without.", "r²SCAN can choose the wrong magnetic order, or give one to a crystal that really has none."], "caution": "Some of these results are doubtful; see the notes after them.", "structure": {"cell": {"a": 9.528, "b": 7.164, "c": 9.521, "beta": 97.52}, "sites": [["Ac", "2a", -0.0002, 0, 0.0008], ["Cm", "2a", 0.1241, 0, 0.6231], ["Cm", "2a", 0.4997, 0, 0.5019], ["Cm", "2a", 0.6253, 0, 0.1288], ["P", "2a", 0.2555, 0, 0.2553], ["P", "2a", 0.3773, 0, 0.8709], ["P", "2a", 0.7439, 0, 0.7469], ["P", "2a", 0.8717, 0, 0.3811], ["O", "2a", 0.2167, 0, 0.8778], ["O", "2a", 0.2447, 0, 0.416], ["O", "2a", 0.3855, 0, 0.7102], ["O", "2a", 0.4167, 0, 0.2455], ["O", "2a", 0.7108, 0, 0.3893], ["O", "2a", 0.7318, 0, 0.9073], ["O", "2a", 0.8789, 0, 0.2201], ["O", "2a", 0.9036, 0, 0.7339], ["O", "4b", 0.168, 0.3289, 0.6717], ["O", "4b", 0.1823, 0.1727, 0.1814], ["O", "4b", 0.4496, 0.3301, 0.4552], ["O", "4b", 0.4524, 0.1669, 0.9498]], "relaxed_in": "r²SCAN", "before_relaxation": {"source": "a guess, made by putting other elements into another crystal's structure, with its cell estimated from like compounds, by learned potentials and a fit to DFT's volumes", "space_group": "Cm", "cell": {"a": 9.589, "b": 7.234, "c": 9.587, "beta": 97.88}, "sites": [["Ac", "2a", 0, 0, 0], ["Cm", "2a", 0.1239, 0, 0.621], ["Cm", "2a", 0.4997, 0, 0.5018], ["Cm", "2a", 0.6253, 0, 0.1297], ["P", "2a", 0.2579, 0, 0.2564], ["P", "2a", 0.3777, 0, 0.8683], ["P", "2a", 0.7417, 0, 0.7454], ["P", "2a", 0.8705, 0, 0.382], ["O", "2a", 0.2154, 0, 0.8725], ["O", "2a", 0.2471, 0, 0.4185], ["O", "2a", 0.3858, 0, 0.7066], ["O", "2a", 0.4205, 0, 0.2476], ["O", "2a", 0.7084, 0, 0.3898], ["O", "2a", 0.7294, 0, 0.9073], ["O", "2a", 0.8762, 0, 0.2194], ["O", "2a", 0.9025, 0, 0.7315], ["O", "4b", 0.1645, 0.3278, 0.6691], ["O", "4b", 0.1841, 0.1744, 0.182], ["O", "4b", 0.4503, 0.3293, 0.4565], ["O", "4b", 0.4533, 0.1666, 0.9498]]}}, "values": {"formation_energy_eV_per_atom": -3.162, "energy_above_hull_meV_per_atom": 38, "cohesive_energy_eV_per_atom": 6.24, "band_gap_eV": 4.42, "density_g_per_cm3": 6.95, "volume_Å3_per_atom": 13.42, "magnetic_order": "ferrimagnetic", "kind_of_order_is_decided_in_this_method": false, "net_moment_μB_per_formula_unit": 7.0, "formation_energy_with_spin_orbit_eV_per_atom": -3.149, "band_gap_with_spin_orbit_eV": 3.48, "dimensions_of_bonding": 3, "is_polar": true, "nearest_neighbours_Å": {"P–O": 1.54, "Cm–O": 2.38, "Ac–O": 2.46}, "neighbours": {"Ac": "8 O at 2.46 to 2.59 Å", "Cm1 and Cm2": "8 O at 2.38 to 2.52 Å", "Cm3": "8 O at 2.40 to 2.51 Å [distorted CmO₈ triangular dodecahedron]", "P1, P2, P3 and P4": "4 O at 1.54 to 1.55 Å", "O1, O6, O7, O8, O10 and O12": "1 P at 1.54 to 1.55 Å, 1 Cm at 2.44 to 2.51 Å and 1 Ac at 2.46 to 2.59 Å", "O2, O3, O4, O5, O9 and O11": "1 P at 1.54 to 1.55 Å and 2 Cm at 2.38 to 2.52 Å"}, "shortest_distances_of_other_pairs_Å": {"Cm–Cm": 3.89, "Ac–Cm": 3.92}, "lowest_mixture_of_other_formulas": [{"formula": "CmPO4", "space_group": "P2_1/c", "share_of_atoms": 0.75, "formation_energy_eV_per_atom": -3.157, "structure_is_by_analogy": true}, {"formula": "AcPO4", "space_group": "P2_1/c", "share_of_atoms": 0.25, "formation_energy_eV_per_atom": -3.333, "structure_is_by_analogy": true}], "energy_above_that_mixture_meV_per_atom": 38}, "notes_on_the_results": {"notes": ["Through its 8 O, Ac shares edges with 4 Cm and 2 P, and corners with 4 P. Through its 8 O, Cm1 shares edges with 1 Ac, 3 Cm and 2 P, and corners with 4 P. Through its 8 O, Cm2 shares edges with 4 Cm and 2 P, and corners with 4 P. Through its 8 O, Cm3 shares edges with 3 Ac, 1 Cm and 2 P, and corners with 4 P. Through their 4 O, P1 and P3 each share edges with 1 Ac and 1 Cm, and corners with 4 Cm. Through its 4 O, P2 shares edges with 2 Cm, and corners with 3 Ac and 1 Cm. Through its 4 O, P4 shares edges with 2 Cm, and corners with 1 Ac and 3 Cm.", "The formation energy is relative to fcc Ac, antiferromagnetic distorted double hcp Cm, black P (measured enthalpies usually start from red P or else from white P, which lies higher) and O₂ molecules.", "The relaxed crystal is itself among the listed phases, one built by analogy with a form of Gd₃TbP₄O₁₆.", "Actinium and curium have no stable isotopes, so this crystal is radioactive.", "The magnetic order is undecided, since the lowest states are too close to rank with confidence.", "Whether the band gap is direct is left open, since the calculated cell is nearly 2 copies of a smaller one, whose bands it folds together."]}, "run_times": {"relaxation_and_ground_state": ["r²SCAN single point, 6 runs (24 atoms, spin-polarised): from 80 s (30 k-points, light settings) to 2.5 min (30 k-points) on 4 vCPUs (Intel Xeon), summing to 11 min.", "r²SCAN single point, 24 runs (spin-polarised): from 16 s (48 atoms, 18 k-points, light settings) to 2.7 min (48 atoms, 64 k-points) on 16 vCPUs, summing to 23 min.", "r²SCAN relaxation (24 atoms, 30 k-points, spin-polarised, 7 steps): 73 s on 16 vCPUs (AMD EPYC).", "r²SCAN single point with band energies, 3 runs (24 atoms, spin-polarised): from 42 s (18 k-points, bands at 13 k-points) to 3.9 min (128 k-points, bands at 78 k-points) on 16 vCPUs, summing to 5.5 min.", "r²SCAN+SOC single point with band energies, 2 runs (24 atoms, 18 k-points): 5.9 min (bands at 13 k-points) and 35 min (with a search for the band edges over many further k-points) on 16 vCPUs (Intel Xeon).", "Together these used 19 vCPU-hours."]}}